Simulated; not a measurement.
{"formula": "K2(SH)I", "space_group": "P2_1/m", "property": "band gap", "method": {"name": "HSE06, without phonons or spin–orbit coupling, but for the values that name the coupling", "program": "dft", "known_error": "In our tests on crystals other than halides to which it gave 4 to 6 eV, HSE06 missed 14 measured band gaps by 0.4 eV on average, nearly always too narrow, and 28 edges of absorption by as much, either way."}, "notes": ["The change that spin–orbit coupling makes to the gap is from HSE06 made self-consistent with it."], "caution": "The crystal's structure or ground state is in some doubt; see the notes after the results.", "structure": {"cell": {"a": 6.817, "b": 4.916, "c": 9.201, "beta": 98.22}, "sites": [["K", "2e", 0.2151, 0.25, 0.3529], ["K", "2e", 0.2635, 0.25, 0.9022], ["H", "2e", 0.6308, 0.25, 0.7569], ["S", "2e", 0.7682, 0.25, 0.8777], ["I", "2e", 0.7205, 0.25, 0.3706]], "relaxed_in": "r²SCAN+rVV10", "starting_structure": "a calculated one, made by putting other elements into a structure from the Materials Project or the Crystallography Open Database and relaxing it with the learned potential PET-OMat"}, "values": {"band_gap_eV": 4.7, "gap_type": "direct", "valence_top_at": "Γ", "conduction_bottom_at": "Γ", "least_direct_gap_eV": 4.7, "band_gap_with_spin_orbit_eV": 4.58, "least_direct_gap_with_spin_orbit_eV": 4.58}, "ground_state": {"method": "r²SCAN+rVV10", "program": "dft", "energy_above_hull_meV_per_atom": 5, "band_gap_eV": 4.11, "band_gap_with_spin_orbit_eV": 4.03, "magnetic_order": "none"}, "notes_on_the_results": {"notes": ["The remaining notes are on the crystal's structure and ground state.", "The crystal's relaxation moved far from the starting structure."]}, "run_times": {"this_property": ["HSE06 single point with band energies (10 atoms, 18 k-points, bands at 6 k-points): 11 s on 16 vCPUs (AMD EPYC).", "HSE06 single point (10 atoms, 18 k-points): 10 s on 16 vCPUs (Intel Xeon).", "HSE06+SOC single point (10 atoms, 18 k-points): 39 s on 16 vCPUs (Intel Xeon).", "Together these used 16 vCPU-minutes."]}}